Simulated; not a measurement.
{"formula": "SrRhGe", "space_group": "P4/nmm", "property": "electric field gradients and quadrupole couplings", "method": {"name": "r²SCAN+rVV10", "program": "dft", "known_error": "In our tests on 74 crystals, 83 quadrupole couplings of various elements lay typically 10% from the measured ones, and within 25% four times in five, though small ones can be far off."}, "notes": ["The gradients are for atoms at rest. Vzz is the tensor's principal value of largest size. A coupling is the size of eQVzz/h, for the isotope's tabulated quadrupole moment Q (Stone, IAEA, INDC(NDS)-0833, 2021)."], "caution": "Some of these results are doubtful; see the notes after them.", "structure": {"origin_choice": 2, "cell": {"a": 4.143, "c": 8.594}, "sites": [["Sr", "2c", 0.25, 0.25, 0.3074], ["Rh", "2a", 0.75, 0.25, 0], ["Ge", "2c", 0.25, 0.25, 0.8466]], "relaxed_in": "r²SCAN+rVV10", "starting_structure": "a calculated one from the Open Quantum Materials Database"}, "values": {"sites": {"Sr": {"Vzz_1e21_V_per_m2": -4.1, "asymmetry": 0.0, "isotope": "87Sr", "quadrupole_coupling_size_MHz": 30.2, "highest_NQR_line_MHz": 5.04}, "Rh": {"Vzz_1e21_V_per_m2": 0.66, "asymmetry": 0.0}, "Ge": {"Vzz_1e21_V_per_m2": 1.33, "asymmetry": 0.0, "Vzz_axis": "along c", "isotope": "73Ge", "quadrupole_coupling_size_MHz": 6.33, "highest_NQR_line_MHz": 1.05}}}, "ground_state": {"method": "r²SCAN+rVV10", "program": "dft", "energy_above_hull_meV_per_atom": 0, "magnetic_order": "none"}, "notes_on_the_results": {"notes": ["By Löwdin's projections, Ge's p orbital along the axis of Vzz holds 1.00 electrons, and the two across it 0.96 each on average. These counts move charge from anions to cations, so they compare only between sites with like neighbours, and to about 0.03 electron. In our tests an imbalance of under 0.2 electron followed the gradient poorly.", "At Sr and Rh, a coarser mesh of k-points may change the gradient by up to a quarter, or by 0.04 × 10²¹ V/m² where it is small."]}, "run_times": {"this_property": ["r²SCAN+rVV10 single point with electric field gradients (6 atoms, 2,700 k-points): 13 s on 16 vCPUs (AMD EPYC).", "r²SCAN+rVV10 single point with electric field gradients (6 atoms, 1,210 k-points): 21 s on 4 vCPUs (AMD EPYC).", "r²SCAN+rVV10 single point (6 atoms, 576 k-points): 19 s on 4 vCPUs (AMD EPYC).", "Together these used 6.1 vCPU-minutes."]}}